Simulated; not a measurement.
{"formula": "CdZnTe2", "space_group": "R3m", "property": "point defect", "of": {"defect": "Zn vacancy"}, "method": {"name": "HSE06 supercell at one k-point, with the atoms held where r²SCAN+rVV10 left them after a search in PBEsol, and corrected for its size", "program": "VASP 6.6.1, with our DFT code for the band gap and the permittivities, and pydefect 0.10.1 for the correction", "known_error": "This sort of defect wasn't checked systematically, but donors' levels deeper than 0.1 eV were 0.3 eV from measured ones on average, and anion vacancies' 0.5 eV."}, "notes": ["Charges from +4 to −2 were calculated, in a supercell of 48 atoms whose images lie 11.8 Å apart. There, at one mean-value k-point, away from Γ, VASP relaxed 24 defect structures with PBEsol, and then, with r²SCAN+rVV10, the best at each charge that the defect held. A relaxation stops, often at its first step in the second functional, once it is predicted to gain under 4 meV more in the first or 8 meV in the second, and that gain is counted. One that runs out of steps may have up to 50 meV left. The size correction (after Kumagai and Oba) uses a static permittivity of 10.5 to 10.7 by axis.", "The remaining notes are on the crystal's structure and ground state.", "The gap in r²SCAN+rVV10 is typically 20 to 30% too narrow, by our tests.", "With spin–orbit coupling a gap in r²SCAN+rVV10 is usually too narrow, so it needn't be nearer the real one than the gap without."], "caution": "Some of these results are doubtful; see the notes after them.", "structure": {"cell": {"a": 4.446, "c": 21.933}, "sites": [["Cd", "3a", 0, 0, 0], ["Zn", "3a", 0, 0, 0.4977], ["Te", "3a", 0, 0, 0.128], ["Te", "3a", 0, 0, 0.6176]], "relaxed_in": "r²SCAN+rVV10", "starting_structure": "a calculated one from the Alexandria database"}, "values": {"host_band_gap_eV": 1.69, "stable_charges": null, "transition_levels": [{"charges": "+2/0", "above_valence_band_eV": null, "below_conduction_band_eV": null}, {"charges": "0/-2", "above_valence_band_eV": null, "below_conduction_band_eV": null}]}, "ground_state": {"method": "r²SCAN+rVV10", "program": "our DFT code", "energy_above_hull_meV_per_atom": 21, "magnetic_order": "none"}, "notes_on_the_results": {"notes": ["VASP then ran HSE06 on five of the defect's structures and on the perfect cell, with the atoms held. Those are the states that were stable in r²SCAN or might become so, and the hybrid hasn't tested any other charge. The valence-band top is the perfect cell's highest level, moved by r²SCAN's step from its k-point to the true top, and the gap of 1.7 eV is HSE06's by our DFT code. These values leave out spin–orbit coupling, which narrows the ground state's gap by 0.27 eV.", "As the Fermi level rises through the gap, the defect's charge seems to go from +2 to 0, then −2. (+2/0) isn't settled, and came out 0.06 eV above the valence-band top and 1.62 eV below the conduction-band bottom. It takes more than one electron at once, and there the charge +1 lies at most 0.06 eV higher (which is what a free hole adds to the charge of 0), so the size of any negative U isn't known. (0/−2) isn't settled: at a charge of −1, no state was found that holds its hole, but with a calculated band mass of 0.53 free-electron masses that would be bound too tightly for a hydrogen-like model. Whatever that state's energy, the charges 0 and −2 cross 0.32 eV above the valence-band top and 1.37 eV below the conduction-band bottom. The charge of 0 may not be stable at all, since the state at a charge of −1 may lie lower.", "Counting from the valence-band top, the study from r²SCAN+rVV10's energies, in the same gap, has (0/−1) not settled; (−1/−2) not settled. Not all of that study's levels are settled.", "At a charge of −2, its 4 nearest Te (at first 2.63 to 2.69 Å away) move about 0.15 Å inwards. At a charge of 0, its 4 nearest Te (at first 2.63 to 2.69 Å away) move by 0.1 to 0.6 Å inwards, and two Te have formed a bond of 2.83 Å. At a charge of +2, one Te atom nearby moves 3.2 Å, into the empty site, and then has 3 Te at 2.95 to 3.02 Å.", "In HSE06 some of the charge is in a band at a charge of −1, so that state is left out.", "At a charge of 0 or above, the vacancy's holes can bond the anions around it in many ways. So further starting structures brought those anions together, or moved one towards the empty site. The most promising new structures, if any, were also relaxed in r²SCAN+rVV10, and count where it finds them clearly lower. A still lower one isn't ruled out. That near the valence-band top, and at so high a charge, (+2/0) may not lie in the gap at all, given the error of the correction for the cell's size.", "These further numbers aren't settled. A state at a charge of −1 isn't counted, since some of the charge is in a band. If it is counted, then by HSE06's own states, at +3, +2, 0, −1 and −2, (0/−1) lies 0.15 eV above the valence-band top, and (−1/−2) lies 0.48 eV above the valence-band top. The energy of so spread a hole depends on the cell. At its one k-point, the perfect crystal's highest filled level lies 0.15 eV below the valence-band top, and the hole gains up to 0.09 eV by exchange with itself.", "At a charge of +2 it has in effect become Te on Zn's site beside a vacancy of Te. No barrier to that change was calculated, so a plain vacancy may persist, with other levels. Only the nearest neighbours are listed, so longer bonds may be left out.", "The remaining notes are on the crystal's structure and ground state.", "Another structure of this formula, one from the Materials Project in space group I-42d, lies 18 meV per atom below the crystal."]}, "run_times": {"this_property": ["Our DFT code, r²SCAN single point, 2 runs (4 atoms): 6 s (108 k-points) and 7 s (338 k-points) on 4 vCPUs (AMD EPYC).", "Our DFT code, r²SCAN single point with band energies, 3 runs (4 atoms): from 4 s (108 k-points, bands at 3 k-points) to 15 s (196 k-points, bands at 4 k-points) on 4 vCPUs (AMD EPYC), summing to 27 s.", "Our DFT code, HSE06 single point (4 atoms, 108 k-points): 17 s on 16 vCPUs (AMD EPYC).", "Our DFT code, r²SCAN DFPT Γ-point phonons, permittivity and Born charges with their ground state (4 atoms, 196 k-points, 784-point k-mesh for the density and further k-points of its own for the field's response): 33 s on 16 vCPUs (AMD EPYC).", "pydefect, finite-size charge corrections, 25 runs: 2 to 4 s each on 4 vCPUs (AMD EPYC), summing to 75 s.", "Its runs, timed or not, include those on the perfect crystal, and the semilocal search for the defect's structures."]}}